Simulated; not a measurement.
{"formula": "Sc5MgIn2", "space_group": "Amm2", "property": "plasma frequency and Fermi velocity", "method": {"name": "r²SCAN", "program": "The DFT code and BoltzTraP2 26.3.1", "known_error": "In our tests on 28 metals, its plasma frequencies missed the measured ones by 13% in the median and were mostly too high, most of all in the magnets Fe and FeSn, at 1.7 and 2.6 times the measured."}, "notes": ["BoltzTraP2 interpolated the bands from 483 irreducible k-points. The sums over the Fermi surface are at 300 K, without spin–orbit coupling. The plasma frequency is Drude's, unscreened. All electrons are taken to have one mean free path λ, which isn't calculated. Correlations that make electrons heavier are left out.", "These are the figures of the magnetic order that is given, and can change much with that order.", "The remaining notes are on the crystal's structure and ground state.", "r²SCAN can give a metal moments that are too large, or that the real one lacks, and can choose the wrong order."], "caution": "The crystal's structure or ground state is in some doubt; see the notes after the results.", "values": {"plasma_frequency_eV": 2.11, "rms_fermi_velocity_1e5_m_per_s": 2.35, "resistivity_times_mean_free_path_1e-16_ohm_m2": 29.2, "lowest_plasma_frequency_eV": 1.75, "highest_plasma_frequency_eV": 2.3, "resistivity_times_mean_free_path_along_best_axis_1e-16_ohm_m2": 25.7, "resistivity_times_mean_free_path_along_worst_axis_1e-16_ohm_m2": 39.7, "spin_polarisation_of_current_percent": 6}, "structure": {"cell": {"a": 5.188, "b": 6.531, "c": 10.815}, "sites": [["Sc", "2a", 0, 0, 0], ["Sc", "4d", 0, 0.2425, 0.2497], ["Sc", "4e", 0.5, 0.2475, 0.4332], ["Mg", "2b", 0.5, 0, 0.6878], ["In", "2a", 0, 0, 0.5018], ["In", "2b", 0.5, 0, 0.1755]], "relaxed_in": "r²SCAN", "starting_structure": "a calculated one from the Open Quantum Materials Database"}, "ground_state": {"method": "r²SCAN", "program": "dft", "energy_above_hull_meV_per_atom": 29, "magnetic_order": "ferromagnetic", "kind_of_order_is_decided_in_this_method": false}, "notes_on_the_results": {"notes": ["The plasma frequency is 2.30 eV along b, 2.22 along c and 1.75 along a, with a root mean square of 2.11.", "The resistivity times λ is 25.7 × 10⁻¹⁶ Ω m² along c, 25.8 along b and 39.7 along a, with a harmonic mean of 29.2.", "The mean plasma frequency is 1.53 eV for the majority spin and 1.44 eV for the minority spin, which add in squares. In these sums the two spins have 0.56 and 0.15 states per eV and atom, with root-mean-square velocities of 1.93 and 3.51 × 10⁵ m/s. With one relaxation time, the current's spin polarisation is 6%, in favour of the majority spin.", "The remaining notes are on the crystal's structure and ground state.", "The magnetic order is undecided, since the lowest states are too close to rank with confidence."]}, "run_times": {"this_property": ["r²SCAN single point with band energies, 5 runs (8 atoms, 512 k-points, spin-polarised): from 18 s (bands at 80 k-points) to 93 s (bands at 320 k-points) on 16 vCPUs, summing to 3.5 min.", "BoltzTraP2, band interpolation and Boltzmann transport, 3 runs (8 atoms, 12 bands): from 4 s (80 irreducible k-points) to 6 s (483 irreducible k-points) on 4 vCPUs (AMD EPYC), summing to 15 s.", "Together these used 56 vCPU-minutes."]}}